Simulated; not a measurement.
{"formula": "Na2SrCoV2O8", "space_group": "P2_1/c", "property": "band gap", "method": {"name": "HSE06, without phonons or spin–orbit coupling", "program": "dft", "known_error": "In our tests on 44 magnetic insulators of 3d metals, HSE06 missed the measured gap, mostly an edge of absorption, by 0.7 eV on average, and was usually too wide."}, "notes": ["The least direct gap is taken within one spin.", "Excitations within a partly filled d shell can absorb light far below this gap.", "Coordinates of k are in the reciprocal axes of the conventional cell.", "The remaining notes are on the crystal's structure and ground state.", "r²SCAN+U can choose the wrong magnetic order, or give one to a crystal that really has none."], "caution": "The crystal's structure or ground state is in some doubt; see the notes after the results.", "values": {"band_gap_eV": 3.78, "gap_type": "indirect", "valence_top_at": "zone-boundary point k = (0, 0.5, 0.5)", "conduction_bottom_at": "Γ", "least_direct_gap_eV": 3.83, "least_direct_gap_at": "Γ", "sizes_of_the_largest_moments_within_atomic_spheres_μB": {"Co": 2.62}}, "structure": {"cell": {"a": 13.637, "b": 5.474, "c": 9.556, "beta": 89.85}, "sites": [["Na", "4e", 0.0835, 0.0228, 0.3164], ["Na", "4e", 0.4171, 0.5361, 0.149], ["Sr", "4e", 0.2491, 0.5611, 0.458], ["Co", "2a", 0, 0, 0], ["Co", "2b", 0.5, 0, 0], ["V", "4e", 0.1348, 0.0193, 0.6478], ["V", "4e", 0.365, 0.0387, 0.315], ["O", "4e", 0.0733, 0.0092, 0.8047], ["O", "4e", 0.0832, 0.6909, 0.037], ["O", "4e", 0.1201, 0.1878, 0.0832], ["O", "4e", 0.2463, 0.0332, 0.3634], ["O", "4e", 0.2519, 0.5599, 0.1816], ["O", "4e", 0.3823, 0.0037, 0.1367], ["O", "4e", 0.4154, 0.1879, 0.8638], ["O", "4e", 0.4252, 0.6871, 0.9054]], "relaxed_in": "r²SCAN+U (U = 2.3 eV on Co and 1 eV on V)", "starting_structure": "a measured one from the Crystallography Open Database"}, "ground_state": {"method": "r²SCAN+U", "program": "dft", "energy_above_hull_meV_per_atom": 0, "band_gap_eV": 2.91, "magnetic_order": "ferromagnetic", "kind_of_order_is_decided_in_this_method": false}, "notes_on_the_results": {"notes": ["Both edges belong to the minority spin.", "The remaining notes are on the crystal's structure and ground state.", "The magnetic order is undecided, since the lowest states are too close to rank with confidence."]}, "run_times": {"this_property": ["HSE06 single point with band energies (56 atoms, 8 k-points, bands at 4 k-points, spin-polarised): 2.8 min on 32 vCPUs (Intel Xeon)."]}}